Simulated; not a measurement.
{"formula": "W3Cr2", "space_group": "P4/mmm", "property": "relaxed structure and formation energy", "method": {"name": "r²SCAN", "program": "dft", "known_error": "On magnetic metals in our tests, it missed measured formation enthalpies by 0.08 eV per atom and volumes by 2% on average. Its competing phases and elements may have used any of our builds. Put on one zero, their energies agreed within 0.13 meV per atom in nine of ten, but about one magnetic run in fifty ended in another state."}, "notes": ["A learned potential took the relaxation's first steps, and DFT finished it. No distortion of lower symmetry was looked for, except any that an order of spins or orbitals brings, so the crystal may be unstable against one.", "The values with spin–orbit coupling rest on a further run, with no atom moved and the spins started along c. All the others leave it out.", "The hull is built from a list of measured and predicted phases of these elements, in the same method. Most of those were relaxed by a learned potential and then loosely by DFT, which in a few left the potential's cell as it was.", "In our tests the cohesive energies of 22 transition metals missed by 0.4 eV per atom on average, and a compound carries its elements' errors in proportion.", "The states at the Fermi level are averaged over about 0.1 eV.", "A label such as W1 counts that element's sites, in the structure's order.", "The formation energy is relative to bcc W and antiferromagnetic bcc Cr.", "Our list of phases has no other structure of this formula, so none was compared.", "r²SCAN puts the magnetic metals Cr, Fe and Co too low in energy beside many of their compounds, so one that has been made can seem unstable, most of all where that element is among its competing phases. In our tests, the formation energies of CoSb, Co₂P, Zr₂Co, HfCo₂, FeGe, FeSi and Cr₃Si lay about 0.1 to 0.2 eV per atom above measured ones, but those of Pt's alloys with Cr or Fe (CrPt₃, FePt, FePt₃ and Fe₃Pt) lay about as far below."], "caution": "Some of these results are doubtful; see the notes after them.", "values": {"formation_energy_eV_per_atom": 0.143, "energy_above_hull_meV_per_atom": 143, "cohesive_energy_eV_per_atom": 6.03, "band_gap_eV": 0.0, "states_at_fermi_level_per_eV_per_atom": 0.45, "unenhanced_sommerfeld_coefficient_mJ_per_K2_per_mol_of_atoms": 1.06, "density_g_per_cm3": 15.39, "volume_Å3_per_atom": 14.14, "magnetic_order": "ferromagnetic", "kind_of_order_is_decided_in_this_method": false, "net_moment_μB_per_formula_unit": 0.21, "formation_energy_with_spin_orbit_eV_per_atom": 0.151, "band_gap_with_spin_orbit_eV": 0.0, "states_at_fermi_level_with_spin_orbit_per_eV_per_atom": 0.46, "dimensions_of_bonding": 3, "is_polar": false, "nearest_neighbours_Å": {"W–Cr": 2.62, "W–W": 2.7}, "neighbours": {"W1": "8 Cr at 2.62 Å and 6 W (2 at 2.99 and 4 at 3.05 Å)", "W2": "12 W (8 at 2.70 and 4 at 3.05 Å) and 2 Cr at 3.13 Å", "W3": "8 Cr (4 at 2.62 and 4 at 2.63 Å) and 6 W (1 at 2.99, 1 at 3.00 and 4 at 3.05 Å)", "W4": "4 Cr at 2.62 Å and 10 W at 2.70 to 3.27 Å", "Cr1": "8 W at 2.62 Å and 6 Cr (2 at 2.99 and 4 at 3.05 Å)", "Cr2": "9 W (4 at 2.62, 4 at 2.63 and 1 at 3.13 Å) and 5 Cr (1 at 2.99 and 4 at 3.05 Å)"}, "lowest_mixture_of_other_formulas": [{"formula": "W", "share_of_atoms": 0.6}, {"formula": "Cr", "share_of_atoms": 0.4}], "energy_above_that_mixture_meV_per_atom": 143}, "structure": {"cell": {"a": 3.047, "c": 15.237}, "sites": [["W", "1a", 0, 0, 0], ["W", "1d", 0.5, 0.5, 0.5], ["W", "2g", 0, 0, 0.1961], ["W", "2g", 0, 0, 0.3927], ["Cr", "2h", 0.5, 0.5, 0.0982], ["Cr", "2h", 0.5, 0.5, 0.2947]], "relaxed_in": "r²SCAN", "before_relaxation": {"source": "a calculated one from the Alexandria database", "space_group": "P4/mmm", "cell": {"a": 3.064, "c": 15.332}, "sites": [["W", "1a", 0, 0, 0], ["W", "1d", 0.5, 0.5, 0.5], ["W", "2g", 0, 0, 0.1959], ["W", "2g", 0, 0, 0.3924], ["Cr", "2h", 0.5, 0.5, 0.0982], ["Cr", "2h", 0.5, 0.5, 0.2943]]}}, "notes_on_the_results": {"notes": ["The relaxed crystal is itself among the listed phases, one from Alexandria.", "The magnetic order is undecided, since the lowest states are too close to rank with confidence. DFT often gives a metal weak moments that the real one lacks, so this one's may not be real."]}, "run_times": {"relaxation_and_ground_state": ["The learned potential PET-OMat, first guess at the structure, which DFT may not use (10 atoms): 14 s on 4 vCPUs (AMD EPYC).", "r²SCAN single point, 12 runs (10 atoms): from 10 s (64 k-points, spin-polarised) to 52 s (324 k-points, spin-polarised, light settings) on 4 vCPUs, summing to 5.7 min.", "r²SCAN single point, 18 runs (spin-polarised): from 16 s (10 atoms, 676 k-points) to 39 s (20 atoms, 200 k-points, light settings) on 16 vCPUs (AMD EPYC), summing to 8.2 min.", "r²SCAN relaxation, 2 runs (10 atoms): 25 s (676 k-points, 5 steps) and 27 s (288 k-points, spin-polarised, 4 steps) on 4 vCPUs (Intel Xeon).", "r²SCAN relaxation, 3 runs (10 atoms, spin-polarised): from 20 s to 22 s (both of those: 256 k-points, 7 steps) on 16 vCPUs (AMD EPYC), summing to 63 s.", "r²SCAN single point, 6 runs (20 atoms, spin-polarised, light settings): from 21 s (196 k-points) to 41 s (144 k-points) on 16 vCPUs (AMD EPYC), summing to 3.1 min.", "r²SCAN single point, 4 runs (10 atoms, 288 k-points, spin-polarised, light settings): 35 s to 6.0 min each on 4 vCPUs (AMD EPYC), summing to 14 min.", "r²SCAN single point with band energies (10 atoms, 676 k-points, bands at 162 k-points, spin-polarised): 48 s on 4 vCPUs (Intel Xeon 6975P-C).", "r²SCAN single point with density of states (10 atoms, 162 k-points, 1,296-point k-mesh for the density of states, spin-polarised): 52 s on 4 vCPUs (Intel Xeon).", "r²SCAN+SOC single point with density of states (10 atoms, 162 k-points, 1,296-point k-mesh for the density of states): 5 s on one H100 GPU.", "Together these used 4.8 vCPU-hours and 5 s of an H100."]}}